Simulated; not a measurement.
{"formula": "V2Ni3Ge", "space_group": "P6_3/mmc", "property": "relaxed structure and formation energy", "method": {"name": "r²SCAN", "program": "dft", "known_error": "On magnetic metals in our tests, it missed measured formation enthalpies by 0.08 eV per atom and volumes by 2% on average. Its competing phases and elements may have used any of our builds. Put on one zero, their energies agreed within 0.13 meV per atom in nine of ten, but about one magnetic run in fifty ended in another state."}, "notes": ["A learned potential took the relaxation's first steps, and DFT finished it. No distortion of lower symmetry was looked for, except any that an order of spins or orbitals brings, so the crystal may be unstable against one.", "The hull is built from a list of measured and predicted phases of these elements, in the same method. Most of those were relaxed by a learned potential and then loosely by DFT, which in a few left the potential's cell as it was.", "In our tests the cohesive energies of 22 transition metals missed by 0.4 eV per atom on average, and a compound carries its elements' errors in proportion.", "The states at the Fermi level are averaged over about 0.1 eV.", "The formation energy is relative to bcc V, ferromagnetic fcc Ni and diamond Ge.", "Our list of phases has no other structure of this formula, so none was compared.", "r²SCAN can give a metal moments that are too large, or that the real one lacks, and can choose the wrong order."], "structure": {"cell": {"a": 4.76, "c": 7.409}, "sites": [["V", "4f", "1/3", "2/3", 0.0692], ["Ni", "6h", 0.8279, 0.6558, 0.25], ["Ge", "2a", 0, 0, 0]], "relaxed_in": "r²SCAN", "before_relaxation": {"source": "a guess, made by putting other elements into a known structure and scaling its cell", "space_group": "P6_3/mmc", "cell": {"a": 4.765, "c": 7.54}, "sites": [["V", "4f", "1/3", "2/3", 0.0584], ["Ni", "6h", 0.8286, 0.6572, 0.25], ["Ge", "2a", 0, 0, 0]]}}, "values": {"formation_energy_eV_per_atom": -0.28, "energy_above_hull_meV_per_atom": 34, "cohesive_energy_eV_per_atom": 4.81, "band_gap_eV": 0.0, "states_at_fermi_level_per_eV_per_atom": 0.48, "unenhanced_sommerfeld_coefficient_mJ_per_K2_per_mol_of_atoms": 1.13, "density_g_per_cm3": 8.01, "volume_Å3_per_atom": 12.11, "magnetic_order": "ferromagnetic", "kind_of_order_is_decided_in_this_method": true, "net_moment_μB_per_formula_unit": 4.03, "dimensions_of_bonding": 3, "is_polar": false, "nearest_neighbours_Å": {"Ni–Ni": 2.3, "Ni–Ge": 2.33, "V–V": 2.68}, "neighbours": {"V": "4 V (1 at 2.68 and 3 at 2.93 Å), 9 Ni (3 at 2.71 and 6 at 2.73 Å) and 3 Ge at 2.80 Å", "Ni": "4 Ni (2 at 2.30 and 2 at 2.46 Å), 2 Ge at 2.33 Å and 6 V (2 at 2.71 and 4 at 2.73 Å) [icosahedron]", "Ge": "6 Ni at 2.33 Å and 6 V at 2.80 Å [icosahedron]"}, "shortest_distances_of_other_pairs_Å": {"Ge–Ge": 3.7}, "lowest_mixture_of_other_formulas": [{"formula": "VNi3", "space_group": "I4/mmm", "share_of_atoms": 0.476, "formation_energy_eV_per_atom": -0.223, "structure_is_from": "the Materials Project"}, {"formula": "VNiGe", "space_group": "Pnma", "share_of_atoms": 0.429, "formation_energy_eV_per_atom": -0.398, "structure_is_from": "the Materials Project"}, {"formula": "V3Ge", "space_group": "Pm-3n", "share_of_atoms": 0.095, "formation_energy_eV_per_atom": -0.384, "structure_is_from": "the Materials Project"}], "energy_above_that_mixture_meV_per_atom": 34}, "run_times": {"relaxation_and_ground_state": ["The learned potential PET-OMat, first guess at the structure, which DFT may not use (12 atoms): 8 s on 4 vCPUs (Intel Xeon).", "r²SCAN single point, 7 runs (12 atoms): from 12 s (75 k-points, spin-polarised) to 55 s (384 k-points, spin-polarised, light settings) on 4 vCPUs (Intel Xeon), summing to 3.5 min.", "r²SCAN single point, 10 runs (spin-polarised): from 7 s (24 atoms, 192 k-points, light settings) to 65 s (24 atoms, 484 k-points) on 16 vCPUs, summing to 3.5 min.", "r²SCAN relaxation, 4 runs (spin-polarised): from 16 s (12 atoms, 320 k-points, 6 steps) to 35 s (24 atoms, 192 k-points, 5 steps) on 16 vCPUs, summing to 99 s.", "r²SCAN single point with band energies (12 atoms, 968 k-points, bands at 138 k-points, spin-polarised): 13 s on 16 vCPUs (AMD EPYC).", "Together these used 1.7 vCPU-hours."]}}